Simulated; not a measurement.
{"material": "amorphous Al₅₂Ti₃₅Ta₁₃ oxide", "nominal_atomic_percent": {"Al": 18.54, "O": 64.35, "Ta": 4.63, "Ti": 12.48}, "how_its_cells_were_made": "The learned potential PET-MAD-S 1.6 cooled 6 melts of about 100 atoms (starting temperature 3100 to 3600 K) at 68 to 80 K/ps, with its pressure corrected to DFT's, to 45% of their starting temperature, and then to 300 K in a few ps. VASP, in r²SCAN+rVV10 without spin, then relaxed each glass's atoms and volume at 0 K. Springs kept the hot anions from pairing. So fast a quench leaves more disorder than a real glass has, and the composition may really crystallise or unmix.", "cell": "Number 2 of 6. One cell's values scatter about the glass's.", "atoms_in_the_cell": {"Al": 18, "O": 63, "Ta": 4, "Ti": 13}, "structure": {"method": "A learned potential's quench, last relaxed in r²SCAN+rVV10 by our DFT code.", "cubic_cell_side_angstrom": 10.438, "positions_angstrom": {"Al": [[0.94, 3.58, 3.26], [8.24, 4.95, 8.3], [0.23, 4.83, 9.98], [3.22, 7.42, 7.8], [0.41, 1.82, 0.33], [6.59, 9.22, 2.44], [6.5, 6.05, 1.82], [9.8, 4.99, 5.74], [3.08, 2.31, 2.15], [5.32, 6.18, 6.83], [3.99, 7.73, 4.78], [1.68, 9.42, 6.23], [1.05, 0.46, 3.96], [10.03, 8.68, 3.67], [9.74, 5.66, 2.66], [2.49, 4.41, 7.33], [1.59, 6.89, 1.75], [8.58, 0.62, 2.24]], "O": [[7.98, 2.34, 2.21], [0.49, 2.13, 4.38], [6.61, 2.61, 7.2], [4.6, 4.19, 9.25], [8.02, 6.09, 2.78], [8.31, 8.31, 8.54], [0.09, 9.24, 7.0], [7.71, 3.56, 9.27], [2.63, 10.05, 7.87], [5.09, 7.73, 7.86], [10.27, 8.99, 9.81], [1.33, 6.01, 0.23], [3.77, 8.82, 3.44], [6.94, 4.35, 1.14], [3.01, 8.24, 6.18], [3.52, 5.8, 7.16], [3.41, 3.86, 1.21], [8.85, 3.92, 6.91], [5.63, 7.29, 5.39], [5.26, 4.69, 5.75], [1.13, 2.54, 1.76], [1.91, 8.66, 1.2], [9.97, 4.51, 4.03], [1.02, 9.18, 4.56], [1.43, 0.64, 10.01], [2.46, 0.65, 2.91], [9.3, 0.99, 0.6], [0.01, 7.34, 2.59], [5.28, 9.9, 1.57], [2.13, 0.67, 5.67], [6.2, 6.89, 0.28], [3.78, 9.31, 10.14], [3.6, 1.11, 0.86], [1.05, 4.24, 6.25], [10.44, 1.77, 7.22], [8.33, 0.74, 8.71], [10.05, 6.57, 6.49], [6.73, 5.44, 7.63], [7.93, 5.5, 5.26], [5.04, 0.57, 5.88], [5.4, 4.98, 2.9], [6.2, 1.95, 0.06], [4.68, 1.36, 8.6], [1.58, 7.72, 8.48], [3.25, 6.24, 4.32], [2.71, 3.38, 3.66], [6.82, 2.82, 4.51], [6.38, 9.62, 9.71], [8.51, 8.26, 4.45], [1.35, 5.26, 2.64], [10.13, 3.13, 9.86], [6.18, 7.61, 2.87], [2.94, 2.7, 6.98], [1.89, 4.45, 9.01], [9.57, 4.72, 1.14], [7.98, 9.5, 1.38], [4.9, 2.22, 2.72], [9.57, 5.83, 8.98], [8.16, 0.9, 5.99], [7.11, 0.13, 3.52], [9.96, 10.39, 3.09], [3.71, 6.85, 9.56], [3.36, 6.37, 1.6]], "Ta": [[8.43, 9.72, 9.87], [3.35, 9.73, 1.89], [3.17, 5.19, 10.34], [10.08, 7.74, 7.96]], "Ti": [[6.63, 1.05, 5.07], [5.27, 8.0, 9.67], [1.78, 9.43, 9.63], [8.61, 1.94, 7.41], [5.85, 2.97, 8.95], [3.41, 5.07, 3.05], [5.07, 0.55, 10.31], [7.29, 6.99, 4.35], [1.2, 2.34, 6.07], [8.4, 3.33, 0.63], [6.83, 4.1, 5.96], [6.25, 3.27, 2.7], [3.68, 0.95, 7.06]]}}, "density": {"method": "The volume that VASP's r²SCAN+rVV10 gave after the learned potential's quench.", "known_error": "It was 4% from the measured density (root mean square) in 45 oxide glasses and dense films.", "g_per_cm3": 4.15}, "thermal_conductivity": {"method": "Calculated by the harmonic theory of Allen and Feldman, in r²SCAN+rVV10 without spin, by our plane-wave PAW DFT code. That relaxed the cell's atoms again at its volume, to 0.003 eV/Å, and found its force constants by perturbation theory, at 500 eV and Γ. They were interpolated to 4×4×4 wavevectors, with the long-ranged forces of the Born charges. A mode's diffusivity sums its couplings to the others by the heat flux, and we gave that sum's delta function a Gaussian's standard deviation of 1.4 meV, which is four spacings of the lower half of the modes. The modes have Bose–Einstein statistics, and the structure is frozen at every temperature. Anharmonicity, the long free paths of sound waves, any electrons' heat and a film's interfaces are left out.", "known_error": "It usually reads low, and it failed its check on films. For about 55 bulk oxide glasses at room temperature, it gave a median 0.8 of the measured value, and 0.65 to 1.1 for eight in ten. About a quarter of those were measured as diffusivities, which we multiplied by our own heat capacities. For 19 oxide and nitride films the median was 0.8 too, but that range was 0.5 to 1.6, and it predicted the changes between one laboratory's films no better than assuming none. In–Zn and In–Ga–Zn oxides read 0.45 to 0.75, and no oxide of Hf or Zr could be checked. Other temperatures are nearly unchecked, and the cold values can be much lower still, as Si₃N₄'s was at 100 K.", "at_300_k_w_per_m_k": 1.09, "along_x_y_and_z_at_300_k_w_per_m_k": [1.1, 1.08, 1.09], "by_temperature_w_per_m_k": {"100 K": 0.455, "150 K": 0.688, "200 K": 0.864, "250 K": 0.995, "300 K": 1.09, "400 K": 1.22, "500 K": 1.29, "600 K": 1.33}}, "dielectric_response": {"method": "Perturbation theory in r²SCAN+rVV10 by our DFT code, on a shifted 2×2×2 mesh, with the ions' part from the harmonic modes at Γ. One soft mode can dominate that part in a cell.", "known_error": "These weren't themselves checked against measurements. In 356 oxide cells both constants were a median 2% above those of a method in VASP, whose static constant erred by about 25% against measured oxides. That one was 1.6 to 1.8 times too high for five of nine films with much La or Zr, and only 0.4 to 0.6 of the four highest measured constants, those of Nb₂O₅, SrTa₂O₆, LaLuO₃ and a bismuth borate.", "electronic_dielectric_constant": 3.86, "static_dielectric_constant": 13.9, "mean_born_charges_e": {"Al": 3.08, "O": -2.16, "Ta": 5.55, "Ti": 4.49}}, "run_times": ["r²SCAN+rVV10 relaxation, perturbation theory with a field and Allen–Feldman sums in our DFT code (98 atoms): 430 s on 16 vCPUs (AMD EPYC)."]}